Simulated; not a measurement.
{"material": "amorphous SiO₂/largely crystalline HfO₂ with an oxide layer of 75% Po and 25% In", "family": "dipole layers between amorphous silica and largely crystalline hafnia", "design": {"dopant": "Po", "codopant": "In", "share": 25}, "added_cations_1e14_per_cm2": {"In": 1.81, "Po": 5.44}, "method": "Learned potentials made this structure. NEP89 quenched the two films, and PET-MAD relaxed them, and then, with every mass set to 25 u, melted the middle of the stack at 5000 K, held it at 3200 K for 4.5 ps, cooled it to 1400 K in 9 ps and then to 100 K, and relaxed it. r²SCAN at 500 eV (PAW, Γ point, dipole correction) then relaxed it for up to 12 steps, towards 0.12 eV/Å. Atoms tagged 0 stayed where the potentials put them, and those tagged 2 moved as one body. The undoped stacks' and crystalline oxides' values were calculated beforehand in the DFT code, with the same PAW files. A threshold shift is the vacuum step of a blank, which is the same stack with a layer of HfO₂, less this stack's.", "check_against_measurements": "This method missed its check: for six elements, differences between mean shifts were 0.32 V off, where 0.25 was allowed and predicting no change gives 0.44. That supports a large change's direction, and not its size. The other quantities are unchecked. No measured shift was compared for In. No measured shift was compared for Po.", "limits": "There is no silicon channel, gate metal or fixed charge, and the layer was put at the interface by hand. The potentials have no explicit long-range electrostatics. PET-MAD's energies favour large dipoles more than r²SCAN's do, so it probably exaggerates differences between layers. The slab's free faces can set its gap. The melt's height is fixed by an assumed volume for each oxide, which the added thickness mostly repeats.", "note": "This is one small glass. Its step scatters from glass to glass by 0.6 to 1.2 V, depending on the layer, so only the mean of many is a prediction. A state's shares are as the DFT code divides it among the atoms, and another division would give other shares.", "zero_of_the_shifts": "The blank only adds HfO₂ to HfO₂, which should shift nothing, yet its vacuum step lies 0.26 ± 0.05 V from that of the stack with no layer, for an unknown cause. So the zero of these shifts is unsure by about that much, and those from the blank were mostly more negative than the measured ones.", "threshold_shift_of_all_cells_V": {"mean": -0.716, "standard_error": 0.068, "cells": 125, "mean_from_the_stack_with_no_layer": -0.455}, "r2SCAN": {"vacuum_step_hafnia_less_silica_eV": -1.325, "slab_gap_eV": 3.415, "highest_filled_state_shares": {"O": 0.95, "Si": 0.0, "Hf": 0.04, "In": 0.0, "Po": 0.01}, "lowest_empty_state_shares": {"O": 0.49, "Si": 0.01, "Hf": 0.04, "In": 0.0, "Po": 0.46}, "threshold_shift_V": 0.049, "largest_force_left_eV_per_angstrom": 0.098, "dopants": {"In": {"effective_coordination_number": 5.21, "oxygen_bond_angstrom": 2.141, "share_of_its_oxygens_on_Si": 0.18, "share_of_its_oxygens_on_Hf": 0.73}, "Po": {"effective_coordination_number": 3.83, "oxygen_bond_angstrom": 2.105, "share_of_its_oxygens_on_Si": 0.25, "share_of_its_oxygens_on_Hf": 0.6}}, "Si_O_Si_bridges": 44, "oxygens_on_one_Si": 8, "O_O_bonds": 0}, "structure_from_the_learned_potentials": {"cell_angstrom": [10.5, 10.5, 30.0], "elements": "O O O O O O Si O Si Si Si O O O O O Si Si Si O O O O O O Si Si Si O O O Si O O O O Si O O O O Si O O O O Si Si O O Si Si O O Si O O O O O Si Si Si Si O O O Si O O O Si O O Hf O O Hf Hf Hf O O O Hf O O O O Hf O O O Hf O O Hf O O O O Hf O Hf O O Hf O O O O O O Hf Hf Hf O Hf Hf O O O Hf Hf O Hf O O O Hf O Hf O O O O O O O O Hf Hf O O Hf O In O O Po O O O O O In Po O O Po O O O O O Po Po Po", "tags": "01000110010010111010110110011101111010000110111101110000110000011010101022221112112112212212212122211122122221112211111112221112121121212122221111111111111111111111111", "positions_angstrom": [[2.609, 7.785, 8.514], [7.418, 4.47, 11.682], [5.663, 5.964, 8.73], [4.306, 8.141, 6.565], [8.296, 1.01, 6.402], [4.929, 6.14, 15.587], [9.118, 0.808, 12.587], [8.242, 5.737, 7.726], [5.286, 4.387, 8.664], [10.464, 6.244, 13.156], [10.488, 8.053, 6.679], [6.395, 3.799, 7.655], [6.468, 0.005, 15.226], [2.153, 3.563, 5.945], [5.237, 3.873, 10.158], [9.55, 0.332, 11.094], [2.311, 4.77, 11.66], [8.825, 5.439, 6.239], [1.309, 8.319, 9.338], [3.838, 4.085, 8.002], [4.348, 1.503, 10.066], [4.16, 8.577, 11.295], [0.274, 1.742, 6.235], [1.907, 5.062, 19.193], [1.086, 7.967, 15.809], [6.728, 1.001, 6.732], [0.624, 3.317, 6.48], [7.18, 9.457, 14.204], [7.831, 6.524, 10.02], [8.197, 2.149, 12.652], [6.477, 1.127, 8.36], [5.453, 0.428, 9.473], [1.29, 5.231, 12.889], [6.032, 10.33, 10.876], [1.412, 1.325, 15.787], [6.797, 8.0, 7.749], [0.352, 3.654, 9.619], [1.538, 8.068, 6.161], [9.853, 0.628, 8.43], [2.889, 5.972, 6.49], [6.051, 10.086, 6.308], [3.004, 7.524, 11.689], [0.635, 2.122, 10.114], [4.785, 4.361, 5.585], [3.166, 3.374, 11.784], [1.418, 4.626, 10.328], [4.53, 2.771, 11.103], [0.074, 0.616, 9.86], [9.567, 6.902, 5.941], [9.37, 4.214, 9.979], [5.093, 9.68, 12.084], [8.526, 5.308, 10.863], [9.976, 4.324, 5.91], [4.895, 9.647, 8.63], [7.15, 6.618, 8.543], [6.222, 2.207, 5.748], [3.4, 5.963, 11.474], [1.612, 7.721, 10.823], [7.487, 4.775, 5.476], [0.604, 3.731, 8.034], [3.409, 4.463, 6.468], [5.507, 8.925, 7.311], [6.265, 3.812, 6.034], [7.024, 3.287, 12.703], [1.171, 9.922, 9.666], [0.049, 7.833, 8.331], [9.745, 5.708, 14.55], [2.859, 7.511, 6.93], [9.506, 6.021, 11.897], [9.984, 9.557, 6.33], [5.636, 2.557, 12.271], [9.77, 0.587, 6.823], [8.932, 3.547, 22.51], [1.939, 8.798, 22.517], [7.182, 10.211, 22.995], [3.682, 1.152, 24.524], [3.946, 1.047, 17.069], [3.656, 0.546, 18.995], [1.958, 3.402, 20.363], [5.434, 2.299, 24.098], [4.193, 0.217, 12.947], [0.134, 4.686, 20.894], [3.688, 8.843, 24.475], [1.954, 8.686, 20.477], [7.198, 4.696, 20.877], [1.935, 6.076, 22.707], [7.185, 6.402, 24.519], [6.891, 2.93, 16.915], [7.184, 4.961, 22.994], [1.935, 3.548, 22.512], [8.898, 4.678, 18.987], [5.437, 3.545, 22.511], [3.683, 10.211, 22.998], [8.882, 7.218, 18.67], [8.934, 8.796, 22.513], [7.243, 5.939, 19.071], [0.185, 6.402, 24.521], [5.432, 0.824, 22.709], [7.184, 1.153, 24.52], [0.263, 2.24, 20.588], [5.874, 4.226, 15.842], [7.455, 5.774, 16.788], [8.933, 2.299, 24.095], [3.685, 3.594, 24.469], [1.994, 2.213, 18.576], [1.936, 7.547, 24.099], [1.934, 0.826, 22.709], [0.183, 1.154, 24.522], [3.686, 6.4, 24.52], [9.059, 10.008, 18.741], [5.543, 4.599, 18.853], [3.772, 4.671, 20.846], [0.184, 10.213, 22.998], [3.684, 4.961, 22.993], [0.014, 5.885, 19.186], [7.163, 9.845, 20.875], [5.569, 3.339, 20.445], [2.764, 2.683, 16.702], [9.306, 2.174, 18.475], [1.95, 9.955, 18.887], [3.699, 9.955, 20.889], [5.435, 7.548, 24.095], [1.934, 2.299, 24.097], [0.183, 8.844, 24.473], [5.503, 8.631, 20.329], [3.56, 7.437, 20.265], [0.456, 5.945, 17.199], [8.934, 0.823, 22.707], [3.848, 5.803, 19.019], [5.432, 8.796, 22.51], [8.861, 8.745, 20.282], [7.184, 7.389, 20.495], [5.435, 6.073, 22.705], [5.532, 7.13, 18.617], [7.182, 8.844, 24.47], [3.917, 2.172, 20.202], [7.184, 3.595, 24.471], [1.388, 3.843, 15.72], [0.181, 3.595, 24.468], [0.184, 4.963, 22.994], [8.935, 7.548, 24.098], [8.935, 6.075, 22.707], [0.183, 7.83, 13.296], [8.937, 3.224, 20.36], [0.335, 7.5, 20.292], [0.259, 0.73, 19.102], [10.492, 1.186, 13.406], [5.216, 9.814, 18.748], [2.105, 5.888, 15.975], [0.162, 9.928, 20.91], [8.415, 10.099, 13.376], [6.837, 3.915, 14.178], [7.578, 8.147, 15.084], [9.083, 0.908, 16.103], [4.563, 0.728, 14.956], [1.651, 9.079, 14.273], [3.43, 4.584, 17.214], [4.393, 2.881, 15.333], [9.008, 6.967, 16.112], [3.592, 9.256, 15.386], [7.151, 2.216, 20.008], [3.175, 7.174, 17.453], [6.118, 8.923, 13.092], [2.797, 7.687, 13.298], [10.29, 2.323, 15.149], [4.903, 7.955, 16.521], [7.729, 1.161, 17.658]]}, "structure_after_r2SCAN": {"cell_angstrom": [10.5, 10.5, 30.0], "elements": "O O O O O O Si O Si Si Si O O O O O Si Si Si O O O O O O Si Si Si O O O Si O O O O Si O O O O Si O O O O Si Si O O Si Si O O Si O O O O O Si Si Si Si O O O Si O O O Si O O Hf O O Hf Hf Hf O O O Hf O O O O Hf O O O Hf O O Hf O O O O Hf O Hf O O Hf O O O O O O Hf Hf Hf O Hf Hf O O O Hf Hf O Hf O O O Hf O Hf O O O O O O O O Hf Hf O O Hf O In O O Po O O O O O In Po O O Po O O O O O Po Po Po", "tags": "01000110010010111010110110011101111010000110111101110000110000011010101022221112112112212212212122211122122221112211111112221112121121212122221111111111111111111111111", "positions_angstrom": [[2.609, 7.785, 8.514], [7.558, 4.384, 11.739], [5.663, 5.964, 8.73], [4.306, 8.141, 6.565], [8.296, 1.01, 6.402], [5.275, 5.673, 15.415], [9.261, 0.624, 12.544], [8.242, 5.737, 7.726], [5.286, 4.387, 8.664], [10.63, 6.052, 13.054], [10.488, 8.053, 6.679], [6.395, 3.799, 7.655], [6.768, -0.692, 15.224], [2.153, 3.563, 5.945], [5.325, 3.808, 10.134], [9.701, 0.173, 11.059], [2.438, 4.66, 11.551], [8.825, 5.439, 6.239], [1.32, 8.308, 9.325], [3.838, 4.085, 8.002], [4.431, 1.405, 10.121], [4.348, 8.389, 11.121], [0.274, 1.742, 6.235], [2.384, 4.453, 18.921], [1.48, 7.411, 15.727], [6.728, 1.001, 6.732], [0.624, 3.317, 6.48], [7.488, 8.965, 14.021], [7.831, 6.457, 10.031], [8.309, 1.931, 12.535], [6.477, 1.127, 8.36], [5.526, 0.373, 9.476], [1.492, 5.118, 12.822], [6.209, 10.196, 10.795], [1.635, 0.811, 15.784], [6.797, 8.0, 7.749], [0.364, 3.594, 9.603], [1.538, 8.068, 6.161], [9.853, 0.628, 8.43], [2.889, 5.972, 6.49], [6.051, 10.086, 6.308], [3.14, 7.399, 11.514], [0.677, 2.076, 10.103], [4.785, 4.361, 5.585], [3.284, 3.284, 11.753], [1.452, 4.539, 10.299], [4.659, 2.698, 11.093], [0.146, 0.573, 9.814], [9.567, 6.902, 5.941], [9.377, 4.139, 9.936], [5.336, 9.399, 11.953], [8.583, 5.246, 10.839], [9.976, 4.324, 5.91], [4.895, 9.647, 8.63], [7.15, 6.618, 8.543], [6.222, 2.207, 5.748], [3.493, 5.846, 11.221], [1.68, 7.716, 10.81], [7.487, 4.775, 5.476], [0.604, 3.731, 8.034], [3.409, 4.463, 6.468], [5.507, 8.925, 7.311], [6.265, 3.812, 6.034], [7.197, 3.116, 12.672], [1.262, 9.916, 9.584], [0.049, 7.833, 8.331], [9.932, 5.327, 14.367], [2.859, 7.511, 6.93], [9.674, 5.959, 11.775], [9.984, 9.557, 6.33], [5.774, 2.46, 12.234], [9.77, 0.587, 6.823], [9.431, 2.893, 22.248], [2.438, 8.144, 22.255], [7.682, 9.557, 22.733], [4.182, 0.498, 24.262], [4.328, 0.517, 16.863], [4.114, -0.049, 18.767], [2.412, 2.801, 20.118], [5.933, 1.645, 23.836], [4.455, -0.128, 12.897], [0.625, 4.045, 20.617], [4.187, 8.189, 24.213], [2.442, 8.066, 20.217], [7.678, 4.063, 20.613], [2.435, 5.422, 22.445], [7.684, 5.748, 24.257], [7.264, 2.279, 16.729], [7.683, 4.307, 22.732], [2.434, 2.894, 22.25], [9.376, 4.062, 18.724], [5.936, 2.891, 22.249], [4.183, 9.557, 22.736], [9.363, 6.615, 18.475], [9.433, 8.142, 22.251], [7.72, 5.346, 18.856], [0.685, 5.748, 24.259], [5.932, 0.17, 22.447], [7.684, 0.499, 24.258], [0.723, 1.6, 20.322], [6.155, 3.714, 15.882], [7.845, 5.289, 16.633], [9.432, 1.645, 23.833], [4.185, 2.94, 24.207], [2.454, 1.65, 18.372], [2.436, 6.893, 23.837], [2.434, 0.172, 22.447], [0.683, 0.5, 24.26], [4.185, 5.746, 24.258], [9.516, 9.38, 18.48], [6.03, 3.995, 18.554], [4.27, 4.047, 20.572], [0.684, 9.558, 22.736], [4.184, 4.307, 22.731], [0.491, 5.269, 18.924], [7.65, 9.232, 20.592], [6.057, 2.727, 20.182], [3.139, 2.164, 16.48], [9.768, 1.558, 18.159], [2.427, 9.35, 18.622], [4.186, 9.336, 20.62], [5.934, 6.894, 23.833], [2.434, 1.644, 23.835], [0.683, 8.19, 24.211], [5.988, 8.025, 20.081], [4.042, 6.817, 20.061], [0.828, 5.318, 16.921], [9.434, 0.169, 22.445], [4.322, 5.209, 18.803], [5.932, 8.142, 22.248], [9.351, 8.123, 20.039], [7.662, 6.772, 20.288], [5.934, 5.419, 22.443], [5.995, 6.547, 18.425], [7.681, 8.19, 24.208], [4.422, 1.559, 19.954], [7.684, 2.941, 24.209], [1.866, 3.341, 15.398], [0.681, 2.941, 24.206], [0.683, 4.309, 22.732], [9.434, 6.894, 23.836], [9.434, 5.421, 22.445], [0.348, 7.614, 13.378], [9.427, 2.6, 20.096], [0.855, 6.862, 20.031], [0.718, 0.1, 18.821], [10.615, 1.041, 13.388], [5.666, 9.214, 18.468], [2.513, 5.366, 15.774], [0.652, 9.296, 20.638], [8.597, 9.848, 13.251], [7.115, 3.599, 14.197], [7.999, 7.6, 14.737], [9.338, 0.277, 15.857], [4.977, 0.224, 14.848], [1.943, 8.691, 14.309], [3.95, 4.02, 16.975], [4.775, 2.347, 15.175], [9.34, 6.52, 15.932], [3.945, 8.725, 15.293], [7.636, 1.595, 19.731], [3.565, 6.609, 17.32], [6.378, 8.564, 12.891], [3.02, 7.459, 13.136], [10.518, 1.86, 15.26], [5.259, 7.454, 16.368], [8.103, 0.54, 17.491]]}, "run_times": ["melt and quench of 2 cells with the learned potential PET-MAD, 64 runs (167 atoms): 2,156 to 4,934 s each on 4 vCPUs (AMD EPYC, Intel Xeon).", "r²SCAN relaxation, 125 runs (167 atoms): 555 to 2,486 s each on 16 vCPUs (AMD EPYC, Intel Xeon).", "HSE06 single point, 4 runs (167 atoms): 668 to 1,699 s each on 16 vCPUs (AMD EPYC, Intel Xeon)."]}